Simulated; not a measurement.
{"defect": "a vacancy of N", "passivant": "O", "place": "0.0 Å into the amorphous Si₃N₄ from interface 1, Si₃N₄ under SiO₂", "stack": "SiO₂ on Si₃N₄ (model 2)", "series": ["the passivants of one N vacancy (at N40, a vacancy of N) in a stack of SiO₂ on Si₃N₄ (model 2), by the passivant"], "model": "The clean cell has 264 atoms and is 11.3 × 11.3 Å in the plane. It repeats 14 Å of amorphous Si₃N₄ and 12 Å of amorphous SiO₂, with no vacuum. The two glasses are one small, fully bonded network, of about 2.8 g/cm³ in the nitride and 2.3 in the oxide. 11% of the nitride's atoms are H, which its band edges and permittivity leave out. The cell is one of 48 networks that were annealed by switching bonds under a model of springs, with 17 H atoms on chosen sorts of site. The learned potential PET-MAD relaxed the lowest, and r²SCAN chose among eight for a low energy, a clean gap and a usual density. The cell was aged until 47 anneals and pushes with PET-MAD proposed nothing that r²SCAN put 0.01 eV lower. r²SCAN then relaxed its atoms and its period. A real interface has many local structures, and this is only one.", "method": "Plane-wave PAW DFT in our DFT code, with waves that fade out about a cutoff of 510 eV and end at 561, the one k-point (¼, ¼, ¼) and 0.01 eV of Gaussian smearing. The meta-GGA r²SCAN and the screened hybrid HSE06 each relaxed all the atoms, at a fixed lattice. The learned potential PET-MAD, which knows no charge, relaxed 70 starts of the bare defect and 52 with the passivant, and proposed their forms. Rough neutral single points, and then the relaxed states' orbitals, suggested which charges could be stable with the Fermi level between about -1.6 and 4.7 eV on HSE06's scale below. No charge past ±4 was tried, nor past ±2 in a cell that differs from the clean one only by an O atom or an added H. r²SCAN relaxed the likeliest forms, and any that were built by rule, with the charge +3, +2, +1, 0, −1, −2 or −3 when bare and +1, 0 or −1 with the passivant. In each charge that the bare defect or the passivated one held, it also relaxed any new form among the lowest two that another learned potential found from those forms and 32 or more distortions. For the bare and the passivated defect that search had two rounds, whose starts and forms are counted together, repeats included. The second had more and other distortions, and handed up to twice as many forms to r²SCAN. HSE06 relaxed the lowest of them, and further starts. Each charge's lowest state was then solved again with a free spin and a search for lower electronic states. A charge counts only if it stays at the defect, and its periodic images are removed by this study's own solution of Komsa and Pasquarello's model for layered dielectrics. The single points are only of the charges that HSE06 holds. So small a cell can't show a shallow level. A layer's band edges are calculated apart, in the same functional on a k-mesh, and lined up by the potential at its inner atoms. They are the bulk material's, and lack a thin layer's confinement, though a monolayer's are those of the lone sheet. A crystal's have r²SCAN's shift from spin–orbit coupling, which nothing else has, and a glass's lie in the tails of its bands. No energy has vibrations or temperature.", "known_errors": "Against 10 measured activation energies of H₂'s reaction with dangling bonds and of the H's loss, with zero-point terms, HSE06 was 0.35 eV off on average (16% of their size). That missed our marks, but beat predicting no change between like cases. The others' mean misses were: HISS 0.36 eV (17%), r²SCAN 0.39 eV (18%). At the Si and Ge of a channel, its barriers counted from H₂ in the gas were on average 0.33 eV too low (21%), and its energies to free an H atom 0.48 eV too high (18%). Some of the measured barriers count from H₂ dissolved in the oxide, which could move that first error by 0.1 eV (6%) either way. Those are all in Si, SiGe, SiC or SiO₂, and no other material's, passivant's or step's energy was checked. r²SCAN's anharmonic X–H stretches were on average 2.6% from 12 measured ones, some of them on free surfaces. That failed our check, as it did no better between like cases than predicting no change. Against 10 measured levels of dangling bonds at Si and SiC under SiO₂, HSE06 was 0.58 eV off on average (28% of the gap). That failed our check, as it did no better between like cases than predicting no change. On Si its +1/0 levels were on average 0.31 eV too low (28%), and its 0/−1 levels 0.13 eV too high (12%). On SiC those of a C adatom over a second-layer C, which may not be the measured centre, were 2.01 eV too high (62%). Against 46 measured levels of main-group defects in bulk crystals, placed in the middle of such stacks' channels, HSE06 gave a value for 43, and was 0.13 eV off on average (7% of the gap). That missed our marks, but beat predicting no change between like cases. Against 24 measured levels of transition metals placed likewise, HSE06 was 0.18 eV off on average (13% of the gap). That passed our check. Against 9 measured levels in insulators, which are less surely assigned, HSE06 gave a value for 7, and was 0.54 eV off on average (8% of the insulator's calculated gap), mostly too low. That missed our marks, but beat predicting no change between like cases. Against 36 measured valence offsets at insulators, HSE06 was 0.73 eV off on average (36% of their size), mostly too low. That missed our marks, but beat predicting no change between like cases. HSE06's isotropic hyperfine couplings were a median of 22% from 9 measured ones. That missed our marks, but beat predicting no change between like cases. This stack's HSE06 barrier for holes from amorphous Si₃N₄ into amorphous SiO₂, as a mean over its interfaces, is 0.03 eV (1%) over one laboratory's measurement. At the nitride's K centre (a dangling bond on Si with three N behind it), HSE06 had the neutral's spin on that Si, as measured, at 6 of 6 sites, and the measured negative U at 2 of 6 sites (with no value at 1). The mean of its two levels was 1.22 eV too low (27% of the gap). This is no independent check. A 4×4 k-mesh moved r²SCAN's formation energies of seven defects by up to 0.03 eV (about 1%) in a stack on Si that is 12 Å wide, and a Si vacancy's by 0.18 eV (about 5%) in one of 11 Å. The search for forms had one round unless the method says two, and it can miss a lower one, above all in a glass. After one round, a harder search put some charge over 0.1 eV lower in r²SCAN in 18 of 70 random defects, by 0.55 eV on average (19% of those formation energies) and up to 1.3. After two, a third round did so in 8 of 50 others, by 0.47 eV on average (23% of those formation energies) and up to 1.0. A state with fewer than two unpaired electrons had our DFT code's light search for lower electronic states, and its standard one lowered none of 180 such states. In 139 defects, VASP's r²SCAN levels on the same structures differed by 0.02 eV on average (0.8% of the first layer's HSE06 gap). In 73 cases drawn at random, a wider search from another seed found a passivated form over 0.1 eV lower in r²SCAN for 21, by up to 3.44 eV (74% of its binding energy). In 69 cases, VASP's r²SCAN binding energy on the same structures differed by 0.03 eV on average (0.5%).", "notes": ["Bare: In HSE06's charge +3 and +2 a neighbouring O has moved into the vacant site and left its own, which makes another defect. So a level between such a charge and another joins two different defects.", "Bare: In HSE06's charge +3 the stack has rebonded well beyond the defect, and an atom over 5 Å away has moved by over 1 Å. Its energy and levels include that rearrangement.", "Bare: In HSE06's charge +3 the defect's rebonding has left Si169 short of a bond, about 4 Å away and 0.1 Å into the amorphous SiO₂ from interface 1, Si₃N₄ under SiO₂. In HSE06's charge +2 and +1 the defect's rebonding has left Si153 short of a bond, about 7 Å away and 6.2 Å into the amorphous Si₃N₄ from interface 1, Si₃N₄ under SiO₂. A carrier on such an atom counts as staying at the defect, but the place given and the model of the images don't follow it there. ", "Bare: In HSE06 the far atoms' potential fits the model of charge +3 poorly, so its correction is less sure.", "Bare: A level within about 1 eV of an edge of amorphous Si₃N₄ may be that of a carrier which the glass traps by itself, beside the defect."], "conventions": "Edges, levels and orbitals count from each functional's own valence edge of amorphous Si₃N₄, where that layer comes nearest to the bare defect. A built-in field makes that edge vary with depth, which moves any energy that changes the charge. A binding energy is what it takes to remove the passivant, and a reaction energy is negative where passivation gives energy off. An energy at an edge or at mid-gap has the Fermi level there in amorphous Si₃N₄, and each defect in its lowest held charge. Atoms keep their numbers in the clean stack, added ones follow those, and z runs across the layers. Each near atom is at its periodic image nearest the defect, so a bond may cross the cell's edge. An IAO charge is an atom's charge in our DFT code's intrinsic atomic orbitals.", "band_edges_eV": {"HSE06": {"amorphous Si₃N₄": {"valence": 0.0, "conduction": 4.44}, "amorphous SiO₂": {"valence": -2.75, "conduction": 4.72}}, "HISS": {"amorphous Si₃N₄": {"valence": 0.0, "conduction": 5.27}, "amorphous SiO₂": {"valence": -2.96, "conduction": 5.59}}, "TASK": {"amorphous Si₃N₄": {"valence": 0.0, "conduction": 4.51}, "amorphous SiO₂": {"valence": -2.67, "conduction": 5.82}}, "r²SCAN": {"amorphous Si₃N₄": {"valence": 0.0, "conduction": 3.55}, "amorphous SiO₂": {"valence": -2.51, "conduction": 3.85}}}, "binding_energy_eV": {"against a free O atom": {"with both in charge +1": {"HSE06": 7.87, "HISS": 8.12, "r²SCAN": 8.1}, "with both in charge 0": {"HSE06": 7.37, "HISS": 7.59, "r²SCAN": 7.67}, "with both in charge −1": {"HSE06": 7.26, "HISS": 7.47, "r²SCAN": 7.56}, "at the valence edge": {"HSE06": 6.33, "HISS": 5.64, "r²SCAN": 8.1}, "at mid-gap": {"HSE06": 7.37, "HISS": 7.59, "r²SCAN": 7.67}, "at the conduction edge": {"HSE06": 7.26, "HISS": 7.47, "r²SCAN": 7.56}}}, "reaction_energy_at_mid-gap_eV": {"exchanging atoms with O₂ molecules": {"HSE06": -4.65, "HISS": -5.06, "r²SCAN": -4.84}, "from H₂O, giving off H₂": {"HSE06": -2.04, "HISS": -2.3, "r²SCAN": -2.36}}, "effect on the gap of amorphous Si₃N₄": {"bare, it has a deep level in the gap; with the passivant, it has a deep level in the gap": ["HSE06", "HISS", "TASK", "r²SCAN"]}, "lowest_held_charges_as_the_Fermi_level_rises_through_that_gap": {"bare": {"HSE06": ["+3", "+1", "0", "−1"], "HISS": ["+3", "+1", "0", "−1"], "TASK": ["+1", "0", "−1"], "r²SCAN": ["+1", "0", "−1"]}, "passivated": {"HSE06": ["+1", "0", "−1"], "HISS": ["+1", "0", "−1"], "TASK": ["+1", "0", "−1"], "r²SCAN": ["+1", "0", "−1"]}}, "charge_transition_levels_eV": {"bare": {"+3/+2, which are never the lowest together in HSE06": {"HSE06": 1.29, "HISS": 1.71, "TASK": 0.43, "r²SCAN": 0.11}, "+3/+1": {"HSE06": 0.77, "HISS": 1.24, "TASK": -0.09, "r²SCAN": -0.13}, "+2/+1, which are never the lowest together in HSE06": {"HSE06": 0.24, "HISS": 0.77, "TASK": -0.61, "r²SCAN": -0.38}, "+1/0": {"HSE06": 1.49, "HISS": 1.97, "TASK": 0.9, "r²SCAN": 0.77}, "0/−1": {"HSE06": 2.75, "HISS": 3.41, "TASK": 2.62, "r²SCAN": 2.17}}, "passivated": {"+1/0": {"HSE06": 1.99, "HISS": 2.5, "TASK": 1.51, "r²SCAN": 1.2}, "0/−1": {"HSE06": 2.86, "HISS": 3.52, "TASK": 2.74, "r²SCAN": 2.28}}}, "agreement_of_the_functionals": {"spread_of_the_binding_energy_at_mid-gap": "0.30 eV, or 4% of HSE06's binding energy", "all_give_the_reaction_with_the_elements_one_sign": true}, "bare_at_mid-gap_in_HSE06": [{"charge": "0", "net_spin_moment_mu_B": 1, "atoms": [{"atom": "Si163", "bonds_angstrom": {"O259": 1.658, "O212": 1.661, "N32": 1.735, "Si134": 2.343}, "bond_angles_degrees": [99.2, 100.3, 106.3, 109.0, 113.7, 124.5], "iao_charge": 1.32, "iao_charge_in_the_clean_stack": 1.68}, {"atom": "Si134", "bonds_angstrom": {"N65": 1.716, "N31": 1.727, "N30": 1.735, "Si163": 2.343}, "bond_angles_degrees": [88.6, 103.1, 104.7, 113.7, 121.8, 123.0], "iao_charge": 1.1, "iao_charge_in_the_clean_stack": 1.5}, {"atom": "Si147", "bonds_angstrom": {"O209": 1.637, "N65": 1.732, "N12": 1.767}, "bond_angles_degrees": [101.2, 106.5, 109.9], "iao_charge": 1.19, "iao_charge_in_the_clean_stack": 1.63}], "distances_across_the_defect_angstrom": {"Si163–Si134": 2.34, "Si134–Si147": 2.78, "Si163–Si147": 4.02}, "new_bonds_angstrom": {"Si134–Si163": 2.34}, "largest_move_of_a_host_atom_angstrom": {"within 5 Å": 0.92, "beyond": 0.16}, "hirshfeld_spins": {"Si147": 0.63}, "hyperfine_couplings_MHz": [{"atom": "Si147", "isotope": "Si-29", "isotropic": -1014.5, "principal_values": [-1142.9, -950.5, -950.1]}, {"atom": "O209", "isotope": "O-17", "isotropic": -37.0, "principal_values": [-61.7, -25.2, -24.0]}, {"atom": "N65", "isotope": "N-14", "isotropic": 24.9, "principal_values": [21.7, 22.1, 30.7]}, {"atom": "N12", "isotope": "N-14", "isotropic": 18.9, "principal_values": [14.9, 15.2, 26.5]}], "localised_orbitals": [{"eV": 0.38, "spin": "up", "filling": 1.0, "share_on_the_near_atoms": 0.87, "largest_shares": {"Si147": 0.55, "N12": 0.12, "O209": 0.09}}, {"eV": 3.5, "spin": "down", "filling": 0.0, "share_on_the_near_atoms": 0.82, "largest_shares": {"Si147": 0.55}}], "included_correction_for_periodic_images_eV": 0.0}], "passivated_in_HSE06": [{"charge": "+1", "net_spin_moment_mu_B": 0, "atoms": [{"atom": "O265", "bonds_angstrom": {"Si163": 1.712, "Si134": 1.751, "Si147": 1.794}, "bond_angles_degrees": [84.1, 119.8, 146.9], "iao_charge": -0.86}], "new_bonds_angstrom": {"Si134–O265": 1.75, "Si147–O265": 1.79, "Si163–O265": 1.71}, "largest_move_of_a_host_atom_angstrom": {"within 5 Å": 0.22, "beyond": 0.12}, "included_correction_for_periodic_images_eV": 0.17}, {"charge": "0", "net_spin_moment_mu_B": 1, "atoms": [{"atom": "O265", "bonds_angstrom": {"Si134": 1.608, "Si163": 1.609}, "bond_angles_degrees": [127.5], "iao_charge": -0.91}, {"atom": "Si147", "bonds_angstrom": {"O209": 1.627, "N65": 1.739, "N12": 1.766}, "bond_angles_degrees": [100.9, 104.7, 115.4], "iao_charge": 1.2, "iao_charge_in_the_clean_stack": 1.63}], "new_bonds_angstrom": {"Si134–O265": 1.61, "Si163–O265": 1.61}, "largest_move_of_a_host_atom_angstrom": {"within 5 Å": 1.04, "beyond": 0.17}, "hirshfeld_spins": {"Si147": 0.62}, "hyperfine_couplings_MHz": [{"atom": "Si147", "isotope": "Si-29", "isotropic": -1060.8, "principal_values": [-1185.9, -998.6, -997.8]}, {"atom": "O209", "isotope": "O-17", "isotropic": -54.5, "principal_values": [-79.0, -42.9, -41.5]}, {"atom": "N65", "isotope": "N-14", "isotropic": 28.3, "principal_values": [25.2, 25.6, 34.0]}, {"atom": "N12", "isotope": "N-14", "isotropic": 17.4, "principal_values": [13.8, 14.0, 24.4]}], "localised_orbitals": [{"eV": 0.56, "spin": "up", "filling": 1.0, "share_on_the_near_atoms": 0.85, "largest_shares": {"Si147": 0.55, "N12": 0.11, "O209": 0.09}}, {"eV": 3.66, "spin": "down", "filling": 0.0, "share_on_the_near_atoms": 0.79, "largest_shares": {"Si147": 0.53}}], "included_correction_for_periodic_images_eV": 0.0, "near_atoms_angstrom": {"O265": [0.0, 0.0, 0.0], "Si134": [-0.04, 0.77, -1.41], "Si163": [-1.15, -0.92, 0.64], "O259": [-0.25, -2.19, 1.14], "O212": [-2.08, 0.07, 1.57], "N30": [-1.59, 0.49, -2.06], "N65": [0.13, 2.43, -1.16], "N31": [1.29, 0.3, -2.36], "N32": [-2.15, -1.67, -0.54], "O209": [0.96, 2.13, 1.54], "Si147": [1.35, 2.66, 0.06], "N12": [2.64, 1.54, -0.37], "Si100": [-1.96, -1.16, -2.22], "N62": [-0.5, -1.74, -3.0], "Si120": [2.78, 1.12, -2.08], "Si169": [0.12, -3.63, 0.44], "Si149": [1.06, -1.01, -3.42]}}, {"charge": "−1", "net_spin_moment_mu_B": 0, "atoms": [{"atom": "O265", "bonds_angstrom": {"Si163": 1.598, "Si134": 1.607}, "bond_angles_degrees": [129.4], "iao_charge": -0.91}], "new_bonds_angstrom": {"Si134–O265": 1.61, "Si163–O265": 1.6}, "largest_move_of_a_host_atom_angstrom": {"within 5 Å": 1.26, "beyond": 0.28}, "localised_orbitals": [{"eV": 2.26, "spin": "both", "filling": 1.0, "share_on_the_near_atoms": 0.84, "largest_shares": {"Si147": 0.58}}], "included_correction_for_periodic_images_eV": 0.17}], "higher_forms_with_the_passivant": {"charge +1": {"HSE06": [{"eV_higher": 0.13, "net_spin_moment_mu_B": 0, "new_bonds_angstrom": {"N17–Si134": 1.8, "Si147–O265": 1.61, "Si163–O265": 1.6}, "broken_bonds_angstrom": {"N17–Si153": 3.03}}], "r²SCAN": [{"eV_higher": 0.06, "net_spin_moment_mu_B": 0, "new_bonds_angstrom": {"N17–Si134": 1.8, "Si147–O265": 1.61, "Si163–O265": 1.6}, "broken_bonds_angstrom": {"N17–Si153": 3.02}}]}, "charge 0": {"r²SCAN": [{"eV_higher": 1.18, "net_spin_moment_mu_B": 1, "new_bonds_angstrom": {"Si147–O265": 1.62, "Si163–O265": 1.61}}]}}, "run_times": ["r²SCAN relaxation in our DFT code, 2 runs (263 to 264 atoms): 46 to 415 s each on 16 vCPUs (AMD EPYC, Intel Xeon).", "search of the defect's forms with the learned potential PET-MAD, 4 runs (263 to 264 atoms): 160 to 403 s each on 16 vCPUs (AMD EPYC, Intel Xeon).", "r²SCAN single point with a search for lower states in our DFT code (264 atoms): 84 s on 16 vCPUs (AMD EPYC).", "r²SCAN rough single points on the proposed forms in our DFT code, 10 runs (263 to 264 atoms): 50 to 152 s each on 16 vCPUs (AMD EPYC, AMD EPYC 9755, Intel Xeon, Intel Xeon 6975P-C).", "r²SCAN relaxation in our DFT code, 56 runs (263 to 264 atoms): 11 to 30 s each on one H100.", "relaxations with a learned potential, and not DFT, 16 runs (263 to 264 atoms): 6 to 12 s each on one shared H100.", "r²SCAN single point with a search for lower states in our DFT code, 10 runs (263 to 264 atoms): 10 to 15 s each on one H100.", "HSE06 relaxation in our DFT code (264 atoms): 16 s on one H200.", "HSE06 single point with a search for lower states in our DFT code, 9 runs (263 to 264 atoms): 28 to 33 s each on one H100.", "HSE06 relaxation in our DFT code, 10 runs (263 to 264 atoms): 14 to 26 s each on one H100.", "HISS single point with a search for lower states in our DFT code, 8 runs (263 to 264 atoms): 41 to 45 s each on one H100.", "HISS single point with a search for lower states in our DFT code (264 atoms): 40 s on one H200.", "TASK single point with a search for lower states in our DFT code, 8 runs (263 to 264 atoms): 11 to 13 s each on one H100.", "TASK single point with a search for lower states in our DFT code (264 atoms): 91 s on 16 vCPUs (AMD EPYC)."]}